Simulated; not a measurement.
{"formula": "InSiO3", "space_group": "P-31m", "property": "point defect", "of": {"defect": "interstitial H"}, "method": {"name": "r²SCAN supercell at one k-point, searched from several starting structures in PBEsol, corrected for its size, and set against HSE06's band edges", "program": "VASP 6.6.1, with our DFT code for the band edges and the permittivity, and pydefect 0.10.1 for the correction", "known_error": "Hydrogen's levels were 0.07 eV from measured ones on average in eight semiconductors, though in wide gaps it came out deep where a shallow state is also seen; formation energies were 0.5 eV off for Schottky and Frenkel pairs, nearly all in halides, and a like calculation of neutral oxygen vacancies was 0.8 eV off."}, "notes": ["Charges from +1 to −1 were calculated, in a supercell of 80 atoms whose images lie 10.7 Å apart. There, at one mean-value k-point, away from Γ, VASP relaxed 14 defect structures with PBEsol, and then, with r²SCAN, the best at each charge that the defect held. A relaxation stops, often at its first step in the second functional, once it is predicted to gain under 4 meV more in the first or 8 meV in the second, and that gain is counted. One that runs out of steps may have up to 50 meV left. The size correction (after Kumagai and Oba) uses a static permittivity of 7.6 to 9.2 by axis.", "Only its likeliest places were calculated, so a lower one may have been missed. Only the nearest neighbours are listed, so longer bonds may be left out. HSE06 often makes so wide a gap too narrow, by a few tenths of an eV or, in the widest, by over 2 eV, so levels may lie further from one edge or both than is given, and one just inside the true gap may be missed. The edges' error also passes into the formation energies of charged states, and of those with a shallow or localised carrier.", "The remaining notes are on the crystal's structure and ground state.", "The gap in r²SCAN is typically 20 to 30% too narrow, by our tests."], "values": {"host_band_gap_eV": 4.35, "stable_charges": [1, -1], "transition_levels": [{"charges": "+1/-1", "above_valence_band_eV": 3.14, "below_conduction_band_eV": 1.21}], "formation_energy_with_fermi_level_at_valence_band_top_eV": {"+1": -0.93, "0": 2.51, "-1": 5.36}, "formation_energy_with_fermi_level_in_mid_gap_eV": 1.25, "growth_for_these_energies": {"favours_the_defect": "most", "chemical_potentials_from_elements_at_0_K_eV": {"H": -0.71}, "in_equilibrium_with": ["H₂ gas at 1000 K and 1 bar"]}, "capture_of_a_carrier": {"charge_before": -1, "captures": "hole", "zero_phonon_line_eV": 2.84, "relaxation_energy_eV": 1.3, "mean_phonon_energy_meV": null, "huang_rhys_factor": null, "classical_barrier_to_nonradiative_capture_eV": null, "emission_peak_if_radiative_eV": 1.55, "emission_width_at_300_K_eV": 0.66}}, "structure": {"cell": {"a": 4.75, "c": 6.827}, "sites": [["In", "2e", 0, 0, 0.3007], ["Si", "2c", "1/3", "2/3", 0], ["O", "6k", 0.379, 0, 0.1437]], "relaxed_in": "r²SCAN", "starting_structure": "a calculated one from the Alexandria database"}, "ground_state": {"method": "r²SCAN", "program": "our DFT code", "energy_above_hull_meV_per_atom": 74, "magnetic_order": "none"}, "notes_on_the_results": {"notes": ["Aligned by the mean electrostatic potential, HSE06's valence-band top lies 0.51 eV below r²SCAN's, and its conduction-band bottom 0.25 eV above r²SCAN's, whose gap is 3.59 eV with the supercell's settings. Unless it is said below, a deep level stays put while those edges move, so its depth changes by that edge's shift.", "The level (+1/−1) takes more than one electron at once (negative U), and there the charge 0 lies 0.30 eV higher.", "At a charge of +1, it has 1 O at 0.96 Å. At a charge of −1, it has 1 In at 1.94 Å.", "At a charge of −1 the defect can capture a hole from the valence-band top, which frees 2.84 eV. The atoms then rearrange, by 15.3 amu^½ Å in mass-weighted distance, and give 1.30 eV to phonons, so the emission peaks at 1.55 eV. Of that relaxation, 0.30 eV is the correction for the cell's size, mostly for the ions' polarisation beyond it. The motion and its forces are only those within the cell. An atom moves by 1.5 Å or more, so that distance is too long if a like site lies nearer. By the forces that set off that motion, the phonons' mean energy is 37 meV, and so the Huang–Rhys factor is 35. That makes the band 0.52 eV wide at half its height in the cold, and 0.66 eV at 300 K. The two states' parabolas cross 0.46 eV up, which is the classical barrier to capture without light. Any error in HSE06's gap passes into these energies. This capture is at the level (0/−1), 2.84 eV above the valence-band top and 1.51 eV below the conduction-band bottom. That isn't among the levels above, since the state at a charge of 0 misses being stable by 0.30 eV where it comes nearest. In that state, with one unpaired electron and 61% of the atoms' spin on two In, it has 1 O at 0.97 Å, and one In atom has moved 1.3 Å away from it. One pair of parabolas doesn't describe so long a move, so the phonons' energy, the Huang–Rhys factor and the barrier can't be trusted. The hole is taken from its band's edge, though by this method it first traps itself in this crystal, by 0.32 eV, which would lower the zero-phonon line by as much. In our tests in GaN, this method's emission peaks were 0.15 to 0.9 eV too low.", "H₂ is taken as no richer than at 1000 K and 1 bar, and all else is at 0 K. Steam and hydrogen's other gaseous compounds are counted only as solids at 0 K, so in a crystal that hydrogen reduces easily the true formation energy is higher. With the Fermi level less than 0.93 eV above the valence-band top its energy is below zero, so it would form until it had pushed the Fermi level back.", "The remaining notes are on the crystal's structure and ground state.", "The crystal's relaxation began in space group P-1 with 10 atoms in the primitive cell, and ended within 0.03 Å of the higher symmetry of space group P-31m."]}, "run_times": {"this_property": ["Our DFT code, r²SCAN single point, 2 runs (10 atoms): 4 s (75 k-points) and 8 s (288 k-points) on 4 vCPUs.", "Our DFT code, HSE06 single point with band energies (10 atoms, 45 k-points, bands at 5 k-points): 41 s on 16 vCPUs (AMD EPYC).", "Our DFT code, r²SCAN single point with band energies (10 atoms, 144 k-points, bands at 4 k-points): 11 s on 4 vCPUs (Intel Xeon 6975P-C).", "Our DFT code, r²SCAN DFPT Γ-point phonons, permittivity and Born charges with their ground state (10 atoms, 75 k-points, further k-points of its own for the field's response): 18 s on 16 vCPUs (AMD EPYC).", "pydefect, finite-size charge corrections, 15 runs: 2 to 3 s each on 4 vCPUs (AMD EPYC), summing to 36 s.", "Its runs, timed or not, include those on the perfect crystal, and any on an element, but not those behind its hull of competing phases."]}}